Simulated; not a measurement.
{"formula": "CsCdBr3", "space_group": "P6_3/mmc", "property": "refractive index and optical absorption", "method": {"name": "r²SCAN+rVV10 by independent particles, moved to HSE06's gap, without excitons, local fields, phonons or spin–orbit coupling", "program": "dft", "known_error": "In our tests on 54 crystals with direct gaps over 1.2 eV, it missed the refractive index measured below the gap by 3% on average, while Abbe numbers were about a quarter too high, and absorption near the edge was often only half the measured."}, "notes": ["The onsets rest on HSE06's gap, which is too narrow in such halides, and leave out excitons, which lower a real edge and so take back part of that error. In our tests on five, that gap lay from 1.5 eV under the measured edge of absorption to 0.3 above it.", "The remaining notes are on the crystal's structure and ground state.", "The gap of a halide in r²SCAN+rVV10 is typically 25 to 35% too narrow, by our tests."], "caution": "Some of these results are doubtful; see the notes after them.", "structure": {"cell": {"a": 7.637, "c": 6.656}, "sites": [["Cs", "2c", "1/3", "2/3", 0.25], ["Cd", "2a", 0, 0, 0], ["Br", "6h", 0.8321, 0.6642, 0.25]], "relaxed_in": "r²SCAN+rVV10", "starting_structure": "a measured one from the Crystallography Open Database"}, "values": {"refractive_index_at_long_wavelengths": 1.86, "electronic_permittivity": 3.46, "refractive_index_at_589_nm": 1.9, "refractive_index_at_589_nm_by_polarisation": {"across c": 1.9, "along c": 1.91}, "birefringence_at_long_wavelengths": 0.007, "birefringence_at_589_nm": 0.005, "abbe_number": 28, "onset_of_direct_absorption_at_1_per_μm_eV": 4.54, "onset_above_band_gap_eV": 0.42, "onset_of_direct_absorption_at_10_per_μm_eV": 4.92, "direct_absorption_at_589_nm_per_μm": 0, "efficiency_of_an_ideal_solar_cell_0.5_μm_thick_by_direct_absorption_percent": 0.0}, "measured": ["Measured: refractive index 1.76 (at 1000 nm, quoted in a review table).", "Measured: refractive index 1.76 (hexagonal, at 1000 nm)."], "ground_state": {"method": "r²SCAN+rVV10", "program": "dft", "energy_above_hull_meV_per_atom": 0, "magnetic_order": "none"}, "notes_on_the_results": {"notes": ["Every transition is moved up by 0.59 eV, which makes the least direct gap 4.12 eV, as in HSE06. That is also its band gap.", "The transition across r²SCAN+rVV10's least direct gap, at Γ, is forbidden or nearly so: its Kane energy 2|p|²/m is under 0.01 eV. The first transition at that point whose mean Kane energy is 1 eV or more lies 0.42 eV higher.", "Direct absorption that is under 1 per μm, but can still matter in a thick piece, begins at the least direct gap of 4.12 eV.", "Some polarisation reaches 1 per μm at 4.53 eV, and at 4.85 eV all of them do, a spread of 0.32 eV. By axis, it is first reached at 4.53 eV across c and 4.85 eV along c.", "Up to 11 eV, the mean ε₂, smoothed, has peaks of 2.1 at 5.8 eV, 5.5 at 7.0 eV, 5.4 at 7.5 eV and 4.3 at 9.3 eV.", "Spin–orbit coupling, which is left out, narrows the least direct gap by 0.14 eV, and may move the onsets by as much.", "The remaining notes are on the crystal's structure and ground state.", "The crystal's relaxation began in space group P6_3mc with 10 atoms in the primitive cell, and ended within 0.03 Å of the higher symmetry of space group P6_3/mmc."]}, "run_times": {"this_property": ["HSE06 single point with band energies (10 atoms, 3×3×3 k-mesh, bands at 4 k-points): 21 s on 16 vCPUs (AMD EPYC).", "r²SCAN+rVV10 single point with independent-particle optics, 2 runs (10 atoms, 80 k-points): 23 s (1 k-point for the optics, 28 empty bands) and 3.5 min (58 empty bands) on 4 vCPUs (AMD EPYC).", "Together these used 21 vCPU-minutes."]}}